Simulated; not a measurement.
{"formula": "LaNi4Rh", "space_group": "Cmmm", "property": "optical response and colour of a metal", "method": {"name": "r²SCAN", "program": "dft", "known_error": "In our tests on 21 metals, its reflectance near 633 nm missed the measured one by 4 percentage points in the median, but by 19 to 28 in copper, TiN and AuAl₂, and in an earlier test by 38 in VN."}, "notes": ["The spectrum is that of independent particles, without local fields or spin–orbit coupling. The free electrons' damping isn't calculated, but taken as 0.1 eV. The transitions between bands are smeared by 0.1 eV, and their lifetimes, which would smooth peaks and dips, are left out.", "A reflectance is a flat surface's at normal incidence, and the colour is that of its mirror reflection in daylight. They and ε are means over polarisations. The film is free-standing and has that mean ε, and the sunlight is AM1.5G. The sphere is far smaller than the wavelength, and a value for a range is a mean over photon energy.", "These are the figures of the magnetic order that is given, and can change much with that order. The plasma energy and colour can be far off if the moments are false. r²SCAN misplaces the f levels of La, so the transitions from or to them are unreliable.", "The lowest plasmon is taken as the first energy at which ε₁ rises through zero with an ε₂ under 2, or under 5 if that zero is sharp. The strongest peak of energy loss can lie far higher. Over 8 eV ε₁ often grazes zero, so the plasmon can be many eV wide, and another zero could have counted. Its energy hasn't been tested against measurement.", "The remaining notes are on the crystal's structure and ground state.", "r²SCAN can give a metal moments that are too large, or that the real one lacks, and can choose the wrong order."], "values": {"unscreened_plasma_energy_of_free_electrons_eV": 3.76, "least_unscreened_plasma_energy_over_polarisations_eV": 3.57, "polarisation_of_plasmon_and_onset": "along c", "lowest_plasmon_eV": 8.59, "interband_onset_eV": null, "reflectance_percent": {"450 nm": 58, "550 nm": 61, "633 nm": 63, "650 nm": 63}, "permittivity_at_633_nm": {"ε1": -5.6, "ε2": 27}, "interband_ε2": {"0.5 eV": 65, "0.75 eV": 47, "1 eV": 41, "1.25 eV": 38, "1.5 eV": 33, "2 eV": 26, "3 eV": 14, "5 eV": 7.2}, "plasmonic_quality_−ε1/ε2_at_633_nm": 0.2, "colour_CIELAB": {"L*": 82, "a*": 1, "b*": 3, "C*": 3}, "sunlight_absorbed_by_an_opaque_piece_percent": 37, "daylight_through_a_10_nm_film_percent": 19, "width_of_hyperbolic_range_eV": 0.0, "absorption_of_a_small_sphere_in_water_um2_per_um3": {"400 to 700 nm": 14, "700 to 1350 nm": 4.0}, "mean_interband_ε2_from_800_to_2500_nm": 43}, "structure": {"cell": {"a": 4.885, "b": 9.048, "c": 3.984}, "sites": [["La", "2a", 0, 0, 0], ["Ni", "4f", 0.25, 0.25, 0.5], ["Ni", "4i", 0, 0.3186, 0], ["Rh", "2c", 0.5, 0, 0.5]], "relaxed_in": "r²SCAN", "starting_structure": "a calculated one from the Materials Project"}, "ground_state": {"method": "r²SCAN", "program": "dft", "energy_above_hull_meV_per_atom": 6, "magnetic_order": "ferromagnetic"}, "notes_on_the_results": {"notes": ["The free electrons' plasma energy is 3.76 eV (3.6 along a, 3.6 along b and 4.1 along c). The plasmon is given for light polarised along c, where the crystal conducts best. With the transitions between bands, the lowest plasmon lies at 8.59 eV, where that polarisation's ε₁ rises through zero and ε₂, with the free electrons' part, is 2.0.", "For light polarised along c, the ε₂ of the transitions between bands is already over 1 at 0.3 eV, the lowest energy that is looked at, so no onset is given. A clear window, in which it stays under 1 just above the plasmon, is looked for only where the plasmon lies under 5 eV.", "The absorption of a small sphere of it in water has no strong, clear peak between 0.5 and 5 eV, but rises to 75 μm² per μm³ by 5 eV. The sphere's plasmon needs ε₁ near −3.5 and a small ε₂.", "From 0.83 eV to 1.86 eV, ε₁ is negative for one polarisation and positive for another. But to count as hyperbolic it has to be larger in size than ε₂ in both, and no such range is 0.05 eV wide. Within that stretch it comes nearest at 1.36 eV, where ε is 6.9 + 32i along a, 3.1 + 41i along b and −16 + 37i along c."]}, "run_times": {"this_property": ["r²SCAN single point with independent-particle optics (6 atoms, 960 k-points, 65 empty bands, k·p interpolation between the k-points, spin-polarised): 26 min on 4 vCPUs (AMD EPYC)."]}}